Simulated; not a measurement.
{"formula": "Ni9SnGe2", "space_group": "P4/mmm", "property": "plasma frequency and Fermi velocity", "method": {"name": "r²SCAN", "program": "The DFT code and BoltzTraP2 26.3.1", "known_error": "In our tests on 28 metals, its plasma frequencies missed the measured ones by 13% in the median and were mostly too high, most of all in the magnets Fe and FeSn, at 1.7 and 2.6 times the measured."}, "notes": ["BoltzTraP2 interpolated the bands from 156 irreducible k-points. The sums over the Fermi surface are at 300 K, without spin–orbit coupling. The plasma frequency is Drude's, unscreened. All electrons are taken to have one mean free path λ, which isn't calculated. Correlations that make electrons heavier are left out.", "These are the figures of the magnetic order that is given, and can change much with that order."], "caution": "The crystal's structure or ground state is in some doubt; see the notes after the results.", "values": {"plasma_frequency_eV": 1.84, "rms_fermi_velocity_1e5_m_per_s": 1.84, "resistivity_times_mean_free_path_1e-16_ohm_m2": 31.7, "lowest_plasma_frequency_eV": 1.61, "highest_plasma_frequency_eV": 1.95, "resistivity_times_mean_free_path_along_best_axis_1e-16_ohm_m2": 28.9, "resistivity_times_mean_free_path_along_worst_axis_1e-16_ohm_m2": 39.4, "spin_polarisation_of_current_percent": 8}, "structure": {"cell": {"a": 3.594, "c": 10.714}, "sites": [["Ni", "1a", 0, 0, 0], ["Ni", "2e", 0, 0.5, 0.5], ["Ni", "2g", 0, 0, 0.3388], ["Ni", "4i", 0, 0.5, 0.1781], ["Sn", "1c", 0.5, 0.5, 0], ["Ge", "2h", 0.5, 0.5, 0.3379]], "relaxed_in": "r²SCAN", "starting_structure": "a calculated one from the Alexandria database"}, "ground_state": {"method": "r²SCAN", "program": "dft", "energy_above_hull_meV_per_atom": 9, "magnetic_order": "ferromagnetic", "kind_of_order_is_decided_in_this_method": false}, "notes_on_the_results": {"notes": ["The plasma frequency is 1.95 eV in the ab plane and 1.61 along c, with a root mean square of 1.84.", "The resistivity times λ is 28.9 × 10⁻¹⁶ Ω m² in the ab plane and 39.4 along c, with a harmonic mean of 31.7.", "The mean plasma frequency is 1.36 eV for the majority spin and 1.25 eV for the minority spin, which add in squares. In these sums the two spins have 0.09 and 0.35 states per eV and atom, with root-mean-square velocities of 3.00 and 1.40 × 10⁵ m/s. With one relaxation time, the current's spin polarisation is 8%, in favour of the majority spin.", "The remaining notes are on the crystal's structure and ground state.", "The magnetic order is undecided, since the lowest states are too close to rank with confidence. DFT often gives a metal weak moments that the real one lacks, so this one's may not be real."]}, "run_times": {"this_property": ["r²SCAN single point with band energies, 3 runs (12 atoms, 600 k-points, spin-polarised): from 20 s (bands at 60 k-points) to 38 s (bands at 320 k-points) on 16 vCPUs (AMD EPYC), summing to 83 s.", "BoltzTraP2, band interpolation and Boltzmann transport, 2 runs (12 atoms, 22 bands): 6 s (60 irreducible k-points) and 6 s (156 irreducible k-points) on 4 vCPUs (AMD EPYC).", "Together these used 23 vCPU-minutes."]}}